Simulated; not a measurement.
{"formula": "Ba3MgSi2O8", "space_group": "P-3", "property": "vacancy", "of": {"defect": "Mg vacancy", "site": ["Mg", "1b", 0, 0, 0.5], "charge": 0}, "method": {"name": "r²SCAN supercell, relaxed in a fixed cell", "program": "dft", "known_error": "In 25 pure metals the vacancy's energy was 0.3 eV from the measured one on average and up to 1.1 eV off, and five vacancies other than O's in compounds with a gap were 0.2 to 1.1 eV too low; no alloy or metallic compound was checked, and of magnetic compounds only two oxides, whose O vacancies were 0.3 and 0.9 eV too high."}, "notes": ["It is in a supercell of 126 atoms that repeats every 12.2 Å.", "In the compound the chemical potential of Mg is at most its element's, and wherever it is lower, the vacancy costs less by as much.", "Only the neutral defect was calculated, though in a crystal with a gap a charged one may cost less.", "An element's sites are numbered in the order in which the structure lists them.", "The remaining notes are on the crystal's structure and ground state.", "The gap in r²SCAN is typically 20 to 30% too narrow, by our tests."], "caution": "Some of these results are doubtful; see the notes after them.", "values": {"formation_energy_with_its_atom_put_in_its_element_eV": 8.14, "element_as": "hcp Mg (space group P6_3/mmc)", "change_of_net_moment_muB": 0.0}, "structure": {"cell": {"a": 9.727, "c": 7.284}, "sites": [["Ba", "1a", 0, 0, 0], ["Ba", "2d", "1/3", "2/3", 0.0085], ["Ba", "6g", 0.0021, 0.3341, 0.6811], ["Mg", "1b", 0, 0, 0.5], ["Mg", "2d", "1/3", "2/3", 0.5178], ["Si", "6g", 0.0093, 0.3379, 0.2427], ["O", "6g", 0.0013, 0.8254, 0.6756], ["O", "6g", 0.0514, 0.3572, 0.0275], ["O", "6g", 0.1562, 0.6656, 0.701], ["O", "6g", 0.1558, 0.4903, 0.3513]], "relaxed_in": "r²SCAN", "starting_structure": "a calculated one from the Materials Project"}, "ground_state": {"method": "r²SCAN", "program": "dft", "energy_above_hull_meV_per_atom": 3, "magnetic_order": "none"}, "notes_on_the_results": {"notes": ["Those differ slightly, which adds to the error of any difference between the runs, and can by itself fail a check.", "Of the sites that DFT relaxed, the cheapest is Mg1. With no atom moved, it would take 10.88 eV in a run without spin, and perhaps far less with spin.", "Relaxing moves the nearest atoms: 6 O by 0.14 to 0.75 Å outwards. The distances that shorten by 0.4 Å or more, to under 3.6 Å, are 2 Ba–O from 3.64 to 2.99 Å, 1 O–O from 3.41 to 1.49 Å, 4 Ba–O from 3.64 to 3.19 Å, 2 Ba–O from 3.92 to 3.52 Å, 2 O–Si from 3.84 to 2.67 Å, 1 O–Si from 3.84 to 3.44 Å and 10 more, which may include new bonds. Further out, 2 O move by 1.0 Å.", "The crystal's gap in r²SCAN is 5.59 eV, and the vacancy leaves 2.0 empty states in it, about 3.4 eV above the valence band. Its filled levels lie up to about 0.2 eV above the valence band.", "A learned potential (PET-OMat) gave DFT its first guesses, and found no other low minimum by pushing the atoms around this vacancy. Six further starting structures for DFT had a new bond between two of the vacancy's anions. One of those gave the lowest form, though those anions moved apart again. Also relaxed: Mg2 from a starting structure with bonded anions, 0.04 eV higher (its largest move is O's 0.91 Å and its shortest new contact is O–O at 2.24 Å); Mg1 from a starting structure with bonded anions, 0.05 eV higher (its largest move is O's 0.69 Å and its shortest new contact is O–O at 2.24 Å); Mg2 from its first guess, 0.38 eV higher (its largest move is O's 0.75 Å, its shortest new contact is O–O at 2.54 Å and its highest filled level lies about 0.5 eV above the valence band); Mg1 from its first guess, 0.38 eV higher."]}, "run_times": {"this_property": ["The learned potential PET-OMat, relaxations of a supercell with a vacancy (125 atoms, 2 defect positions): 2.8 min on 16 vCPUs (AMD EPYC).", "r²SCAN relaxation in a fixed cell, 20 runs (4 k-points): from 26 s (125 atoms, 8 steps) to 6.5 min (125 atoms, spin-polarised, 13 steps) on 16 vCPUs, summing to 47 min.", "r²SCAN single point, 35 runs: from 9 s (42 atoms, 81 k-points) to 8.0 min (125 atoms, 3×3×3 k-mesh, spin-polarised) on 16 vCPUs, summing to 56 min.", "r²SCAN single point (42 atoms, 12 k-points): 15 s on 4 vCPUs (Intel Xeon).", "r²SCAN single point, 10 runs (125 atoms, 4 k-points, spin-polarised): 2.2 to 17 min each on 16 vCPUs, summing to 60 min.", "Together these used 44 vCPU-hours.", "Its runs, timed or not, include those on the perfect crystal, but not any shared ones behind its element's energy."]}}